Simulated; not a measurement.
{"fragment": "CH2NCHC", "formula": "C3H3N", "face": "CoSi(100)", "about": "Part of a network of reactions for the thermal atomic layer deposition of CoSi on itself. The slab was cut from the crystal at rev-vdW-DF2's lattice (a = 4.419 Å), and is 7.5 Å thick, with its lowest 50% of atoms held and Co and Si outermost. In rev-vdW-DF2 it had the lowest surface energy, by only 1 to 3%, of 29 endings of 6 low-index faces that aren't polar, each in its smallest cell, at chemical potentials midway between those of the film's equilibria with its two neighbouring solids. In rev-vdW-DF2's tests of this slab with Cl, CO and an adatom, a finer k-mesh than the energies' moved an energy of adsorption by up to 0.008 eV (0.5%), a wider cell (where the site was the same) by 0.005 eV (0.3%), and more held layers by 0.01 eV (0.7%), where the percentages are of those energies' mean size. The clean slab has no moment in rev-vdW-DF2, but r²SCAN+rVV10 has a magnetic state that is 20 meV an atom lower, which isn't used.", "method": "Plane-wave PAW DFT. rev-vdW-DF2 made the structures and vibrations, from starts that learned potentials proposed, and r²SCAN+rVV10, optB88-vdW and RPBE are single points on those structures. optB88-vdW is close kin to rev-vdW-DF2, so their agreement shows little, and RPBE has no dispersion, so it binds large fragments too weakly. A star marks what is adsorbed. Each fragment is alone in its cell on a clean face, where a film that grows is crowded and rough. Energies are electronic, with no zero-point energy unless they say so. The slab is Co48Si48, with its lowest 48 atoms held, in a cell of 1.17 nm² by 25 Å, with a dipole correction. Its k-mesh is 2×2 shifted for structures and 3×3 for energies, which are extrapolated from a Gaussian smearing of 0.2 eV. Each energy had a search for lower electronic states. rev-vdW-DF2's also tested for a magnet, and the other methods have spin only where it found one. Free molecules and solids were relaxed in rev-vdW-DF2 too, in cells and meshes of their own, and each method has one cutoff for them and the slab. Atoms count as bonded within 1.22 times the sum of their covalent radii plus 0.1 Å, and hollows of different stacking aren't told apart. Wavenumbers are with the slab held still, so by the reduced mass the stretch of a bond to one of its atoms is too low, by up to about half where that atom is much the lighter.", "search": "The learned potential PET-MAD relaxed 112 starts, which were made by docking it at random sites. It then tried 64 changes to the lowest. Another learned potential relaxed 144 more starts. DFT relaxed 5 of the proposed structures.", "known_errors": ["Against 9 binding energies of H, O and small molecules on Ru, Rh and Ir, derived from measurements, the mean absolute error was 0.33 eV (29% of the mean size) in rev-vdW-DF2, 0.49 (43%) in r²SCAN+rVV10, 0.33 (29%) in optB88-vdW and 0.29 (25%) in RPBE. In rev-vdW-DF2, all of them were too strong. RPBE's error is mostly that of NH₃ and two alkanes, which it binds too weakly or not at all. In rev-vdW-DF2, 7 differences between them of over 0.2 eV (0.61 on average) were 25% off, and 100% had the right sign. So rev-vdW-DF2 missed our pass mark (0.2 eV and 25%, with differences under 50% off and 85% right in sign). Trends between faces are barely tested. No measured case had a halogen, a precursor or a large ligand, or was on Mo or a compound.", "A random 75 early fragments were searched again, about three times as hard and from another seed. In rev-vdW-DF2 that found a state over 0.1 eV lower (3% of a mean formation energy) in 6 of them, by at most 0.8 eV. The larger ones among them had had about 50 to 65 starts on PET-MAD, where later ones have 112."], "first_starts_that_became_something_else_on_PET-MAD": {"CH2NCCH*": 2, "cyclo[CCHN(CH2)]*": 1}, "formation_energy_eV": {"reaction": "3 CH4(g) + NH3(g) → CH2NCHC* + 6 H2(g)", "rev-vdW-DF2": 4.03, "r²SCAN+rVV10": 4.42, "optB88-vdW": 4.01, "RPBE": 5.53, "range": "1.52 eV, 34% of their mean size (0.41 eV without RPBE)", "signs": "agree"}, "in_rev-vdW-DF2": {"bonded": "C to 2 Co and 2 Si; N to 1 Co; C to 1 Si", "bonds_to_the_slab_Å": {"C1–Si(s)": [1.84, 1.91], "C1–Co(s)": [2.21, 2.22], "N4–Co(s)": [1.93], "C5–Si(s)": [2.02]}, "own_bonds_Å": {"C1–C2": 1.44, "C2–H3": 1.1, "C2–N4": 1.33, "N4–C5": 1.44, "C5–H6": 1.1, "C5–H7": 1.1}, "bader_charge_e": -2.15, "bader_charges_e": {"C1": -1.53, "C2": 0.52, "H3": 0.04, "N4": -1.1, "C5": -0.15, "H6": 0.02, "H7": 0.04}, "work_function_eV": {"clean": 4.79, "with_it": 4.47}, "d_band_centre_of_the_bonded_atoms_when_clean_eV": -1.15, "largest_move_of_a_slab_atom_Å": 0.33, "wavenumbers_cm-1": "183 210 289 355 390 414 476 552 759 763 840 987 1060 1117 1181 1300 1394 1421 2934 2979 3029", "poses_and_their_eV_above_it_on_the_structures_mesh": [["C to 2 Co and 2 Si; N to 1 Co; C to 1 Si", 0.0], ["C to 2 Co and 2 Si; N to 1 Co; C to 1 Co", 0.15], ["C to 2 Co and 2 Si; N to 1 Co", 0.25], ["C to 2 Co and 1 Si; N to 1 Co and 1 Si; C to 1 Co", 0.37]], "structure_Å": "C1 0.00 0.00 0.61; C2 -0.81 -0.54 1.67; H3 -1.21 0.14 2.44; N4 -1.28 -1.78 1.63; C5 -2.65 -1.97 2.05; H6 -3.00 -1.23 2.79; H7 -2.86 -3.00 2.36; Co(s) -1.65 -0.21 -0.86; Si(s) 0.52 -1.19 -0.79; Si(s) -0.01 1.77 0.11; Co(s) 2.08 0.43 0.00; Co(s) -0.99 -2.73 -0.02; Si(s) -3.27 -1.69 0.16"}, "run_times": ["a search for a fragment's poses with the learned potential PET-MAD (103 atoms): 736 s on 16 vCPUs (AMD EPYC).", "relaxations with a learned potential, and not DFT (103 atoms): 24 s on one shared H100.", "rev-vdW-DF2 relaxation of a slab, 6 runs (96 to 103 atoms): 26 to 205 s each on 16 vCPUs (AMD EPYC).", "rev-vdW-DF2 single point on a slab, with a search for lower electronic states, 3 runs (96 to 103 atoms): 18 to 696 s each on 16 vCPUs (AMD EPYC).", "r²SCAN+rVV10 single point on a slab, with a search for lower electronic states, 2 runs (96 to 103 atoms): 173 to 268 s each on 16 vCPUs (AMD EPYC).", "optB88-vdW single point on a slab, with a search for lower electronic states, 2 runs (96 to 103 atoms): 42 to 103 s each on 16 vCPUs (AMD EPYC).", "RPBE single point on a slab, with a search for lower electronic states, 2 runs (96 to 103 atoms): 36 to 89 s each on 16 vCPUs (AMD EPYC).", "rev-vdW-DF2 force constants of an adsorbate by finite differences in the DFT code, 2 runs (103 atoms): 451 to 755 s each on 16 vCPUs (AMD EPYC)."]}